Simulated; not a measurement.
{"series": "cyclo[C(CH3)(O)CHCHCHCH]*, on the clean faces of conductors", "what_changes": "the face", "about": "These values are gathered from the members' own records, and the series may have further members that aren't given here. A pair of members is compared in the methods that have both. The methods disagree on it if two put it in opposite orders, each by more than any stated margin, and it's otherwise too close to tell if one is within that margin. Signs are counted likewise. A percentage is null where the mean size is within the margin. Agreement between methods doesn't show that they're right.", "quantities": [{"quantity": "the energy of 6 CH4(g) + H2O(g) → cyclo[C(CH3)(O)CHCHCHCH]* + 9.5 H2(g), in eV", "methods_and_checks": ["Plane-wave PAW DFT. rev-vdW-DF2 made the structures and vibrations, from starts that learned potentials proposed, and r²SCAN+rVV10, optB88-vdW and RPBE are single points on those structures. optB88-vdW is close kin to rev-vdW-DF2, so their agreement shows little, and RPBE has no dispersion, so it binds large fragments too weakly. A star marks what is adsorbed. Each fragment is alone in its cell on a clean face, where a film that grows is crowded and rough. Energies are electronic, with no zero-point energy unless they say so. Against 9 binding energies of H, O and small molecules on Ru, Rh and Ir, derived from measurements, the mean absolute error was 0.33 eV (29% of the mean size) in rev-vdW-DF2, 0.49 (43%) in r²SCAN+rVV10, 0.33 (29%) in optB88-vdW and 0.29 (25%) in RPBE. In rev-vdW-DF2, all of them were too strong. RPBE's error is mostly that of NH₃ and two alkanes, which it binds too weakly or not at all. In rev-vdW-DF2, 7 differences between them of over 0.2 eV (0.61 on average) were 25% off, and 100% had the right sign. So rev-vdW-DF2 missed our pass mark (0.2 eV and 25%, with differences under 50% off and 85% right in sign). Trends between faces are barely tested. No measured case had a halogen, a precursor or a large ligand, or was on Mo or a compound."], "members": [{"member": "Pt(111)", "rev-vdW-DF2": 5.6, "r²SCAN+rVV10": 6.03, "optB88-vdW": 5.65, "RPBE": 8.22}, {"member": "Rh(100)", "rev-vdW-DF2": 4.55, "r²SCAN+rVV10": 5.0, "optB88-vdW": 4.56, "RPBE": 7.18}, {"member": "Rh(111)", "rev-vdW-DF2": 5.2, "r²SCAN+rVV10": 5.73, "optB88-vdW": 5.21, "RPBE": 7.8}, {"member": "Rh(211)", "rev-vdW-DF2": 4.87, "r²SCAN+rVV10": 5.41, "optB88-vdW": 4.88, "RPBE": 7.45}, {"member": "Ru(0001)", "rev-vdW-DF2": 4.79, "r²SCAN+rVV10": 5.36, "optB88-vdW": 4.85, "RPBE": 7.37}], "agreement": {"margin": 0.05, "all methods but RPBE": {"on_each_member's_sign": {"agree": 5, "disagree": 0}, "on_each_pair's_order": {"agree": 9, "disagree": 0, "too_close_to_tell": 1}}, "all methods": {"on_each_member's_sign": {"agree": 5, "disagree": 0}, "on_each_pair's_order": {"agree": 9, "disagree": 0, "too_close_to_tell": 1}}, "r²SCAN+rVV10 against rev-vdW-DF2": {"on_each_member's_sign": {"agree": 5, "disagree": 0}, "on_each_pair's_order": {"agree": 9, "disagree": 0, "too_close_to_tell": 1}, "mean_difference": 0.504, "mean_absolute_difference_as_percent_of_the_mean_size": 10.1, "mean_absolute_difference_in_changes_between_members_as_percent_of_their_mean_size": 14.7}, "optB88-vdW against rev-vdW-DF2": {"on_each_member's_sign": {"agree": 5, "disagree": 0}, "on_each_pair's_order": {"agree": 9, "disagree": 0, "too_close_to_tell": 1}, "mean_difference": 0.028, "mean_absolute_difference_as_percent_of_the_mean_size": 0.6, "mean_absolute_difference_in_changes_between_members_as_percent_of_their_mean_size": 5.6}, "RPBE against rev-vdW-DF2": {"on_each_member's_sign": {"agree": 5, "disagree": 0}, "on_each_pair's_order": {"agree": 10, "disagree": 0}, "mean_difference": 2.6, "mean_absolute_difference_as_percent_of_the_mean_size": 52.0, "mean_absolute_difference_in_changes_between_members_as_percent_of_their_mean_size": 5.6}}}]}